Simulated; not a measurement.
{"formula": "CdIn4P4Se", "space_group": "R3m", "property": "large polarons", "method": {"name": "r²SCAN+rVV10, by Fröhlich's model and Feynman's solution of it, from the band masses, the Born charges and the vibrations at Γ, with the response to a field in r²SCAN", "program": "dft", "known_error": "In our tests on six simple semiconductors and halides, the electrons' coupling lay within 20% of the value that follows from measurements in five (listed by Devreese, arXiv:cond-mat/0004497) and was half of it in CuCl (whose measured phonon we took from memory), and holes, edges of d or f bands and compounds of Pb, Bi or Po weren't tested."}, "notes": ["Spin–orbit coupling is left out. Where an edge is made of the levels of In or Se, other than s levels, it can change that carrier's mass severalfold, and the other values change with the mass.", "Masses are in electron masses, at the polar phonons' energy from each band edge, and α is the Fröhlich coupling. The model leaves out short-range forces, which can trap a carrier whatever its α."], "caution": "Some of these results are doubtful; see the notes after them.", "values": {"electron_frohlich_coupling": 0.149, "electron_polaron_binding_meV": 5.5, "electron_polaron_mass_m_e": 0.083, "hole_frohlich_coupling": 0.409, "hole_polaron_binding_meV": 15, "hole_polaron_mass_m_e": 0.69, "mean_longitudinal_polar_phonon_meV": 37}, "structure": {"cell": {"a": 4.178, "c": 51.618}, "sites": [["Cd", "3a", 0, 0, 0], ["In", "3a", 0, 0, 0.1957], ["In", "3a", 0, 0, 0.3977], ["In", "3a", 0, 0, 0.5945], ["In", "3a", 0, 0, 0.7967], ["P", "3a", 0, 0, 0.0484], ["P", "3a", 0, 0, 0.2455], ["P", "3a", 0, 0, 0.4475], ["P", "3a", 0, 0, 0.8464], ["Se", "3a", 0, 0, 0.645]], "relaxed_in": "r²SCAN+rVV10", "starting_structure": "a calculated one, made by putting other elements into a structure from the Materials Project or the Crystallography Open Database and relaxing it with the learned potential PET-OMat"}, "ground_state": {"method": "r²SCAN+rVV10", "program": "dft", "energy_above_hull_meV_per_atom": 11, "magnetic_order": "none"}, "notes_on_the_results": {"notes": ["ε∞ is 9.11 and ε₀ is 12.2, and 1/ε∞ − 1/ε₀, as a mean over directions, is 0.0275. The longitudinal polar modes that screen most lie between 20 and 42 meV.", "Electrons, at Γ: the conductivity mass is 0.081, and α uses ⟨√m⟩² = 0.078. Summed over the polar modes, α is 0.15, and with a mean phonon of 37 meV the length √(ħ/2mω) is 36.6 Å. The polaron is bound by 5.5 meV, and its mass is 0.083.", "Holes, at Γ: the conductivity mass is 0.63, and α uses ⟨√m⟩² = 0.58, over 2 bands. Summed over the polar modes, α is 0.41, and with a mean phonon of 37 meV the length √(ħ/2mω) is 13.4 Å. The polaron is bound by 15.0 meV, and its mass is 0.69. With the band's anisotropy, the coupling adds to the polaron's mass, to first order, as α = 0.52 would in a round band. By direction and band, the masses run from about 0.069 to 4.5 or more, so one mass stands for them only roughly.", "Each band within 0.12 eV of an edge is calculated out to 0.4 Å⁻¹ from it, and interpolated smoothly between the calculated directions. The conductivity mass is from the carriers' mean squared speed in those bands, by Boltzmann's weights. Their kT is set to two fifths of the phonons' energy, so that a parabolic band's current would be carried at that energy.", "For the coupling and the range of masses, a band is taken as a parabola in each direction, which understates α and the polaron's mass where it flattens further out. Where it doesn't reach the phonons' energy, the parabola is fitted where it comes nearest to that, and is rough. In the coupling, a split-off band counts by its Boltzmann factor at 300 K, or is left out if it's over 0.04 eV away and flat in some direction. A polaron's mass is the conductivity mass times the factor that Feynman's whole solution gives for the ellipsoid that best fits its band.", "With so narrow a calculated gap, ε∞ and a light band's mass can be far off, and the polarons' values with them.", "The remaining notes are on the crystal's structure and ground state.", "At its size, the gap in r²SCAN+rVV10 is typically 20 to 40% too narrow, by our tests, and can be under half the real one."]}, "run_times": {"this_property": ["r²SCAN+rVV10 finite-difference Γ-point phonons with their ground state (10 atoms, 121 k-points): 78 s on 16 vCPUs (AMD EPYC).", "r²SCAN DFPT permittivity and Born charges with their ground state (10 atoms, 121 k-points, 484-point k-mesh for the density and further k-points of its own for the field's response): 80 s on 16 vCPUs (AMD EPYC).", "r²SCAN+rVV10 single point with band energies (10 atoms, 121 k-points, bands at 56 k-points): 10 s on 16 vCPUs (AMD EPYC).", "r²SCAN+rVV10 single point with band energies (10 atoms, 121 k-points, bands at 169 k-points): 63 s on 4 vCPUs (Intel Xeon).", "Together these used 49 vCPU-minutes."]}}